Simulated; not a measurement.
{"formula": "NaGaBr3", "space_group": "P2_1/m", "property": "refractive index and optical absorption", "method": {"name": "r²SCAN+rVV10 by independent particles, moved to HSE06's gap, without excitons, local fields, phonons or spin–orbit coupling", "program": "dft", "known_error": "In our tests on 54 crystals with direct gaps over 1.2 eV, it missed the refractive index measured below the gap by 3% on average, while Abbe numbers were about a quarter too high, and absorption near the edge was often only half the measured."}, "notes": ["The onsets rest on HSE06's gap, which is too narrow in such halides, and leave out excitons, which lower a real edge and so take back part of that error. In our tests on five, that gap lay from 1.5 eV under the measured edge of absorption to 0.3 above it.", "Coordinates of k are in the reciprocal axes of the conventional cell.", "The remaining notes are on the crystal's structure and ground state.", "The gap of a halide in r²SCAN+rVV10 is typically 25 to 35% too narrow, by our tests."], "values": {"refractive_index_at_long_wavelengths": 1.84, "electronic_permittivity": 3.39, "refractive_index_at_589_nm": 1.89, "refractive_index_at_589_nm_by_polarisation": {"at 40° from c": 1.89, "along b": 1.89, "at 39° from a": 1.91}, "birefringence_at_long_wavelengths": 0.017, "birefringence_at_589_nm": 0.021, "abbe_number": 22, "onset_of_direct_absorption_at_1_per_μm_eV": 4.21, "onset_above_band_gap_eV": 0.01, "onset_of_direct_absorption_at_10_per_μm_eV": 4.4, "direct_absorption_at_589_nm_per_μm": 0, "efficiency_of_an_ideal_solar_cell_0.5_μm_thick_by_direct_absorption_percent": 0.0}, "structure": {"cell": {"a": 6.67, "b": 10.898, "c": 8.281, "beta": 90.97}, "sites": [["Na", "2a", 0, 0, 0], ["Na", "2d", 0.5, 0, 0.5], ["Ga", "2e", 0.0321, 0.25, 0.5355], ["Ga", "2e", 0.148, 0.25, 0.2604], ["Br", "2e", 0.6778, 0.25, 0.5756], ["Br", "2e", 0.8716, 0.25, 0.0699], ["Br", "4f", 0.1582, 0.0758, 0.6849], ["Br", "4f", 0.3516, 0.0797, 0.1814]], "relaxed_in": "r²SCAN+rVV10", "starting_structure": "a guess, made by putting other elements into another crystal's structure, and relaxing or resizing it with learned potentials"}, "ground_state": {"method": "r²SCAN+rVV10", "program": "dft", "energy_above_hull_meV_per_atom": 0, "magnetic_order": "none"}, "notes_on_the_results": {"notes": ["Every transition is moved up by 0.61 eV, which makes the least direct gap 4.21 eV, as in HSE06. That is also its band gap, to within 0.02 eV.", "The transition across r²SCAN+rVV10's least direct gap, at the zone-boundary point k = (0, 0, 0.5), is allowed: its Kane energy 2|p|²/m is 2.16 eV, as a mean over polarisations.", "Some polarisation reaches 1 per μm at 4.21 eV, and at 4.76 eV all of them do, a spread of 0.55 eV. The first polarisation lies at 22° from c and the last at 20° from a, 87° apart.", "Up to 11 eV, the mean ε₂, smoothed by 0.1 eV, has peaks of 2.8 at 4.8 eV, 2.7 at 5.8 eV, 3.8 at 7.1 eV and 4.5 at 9.7 eV."]}, "run_times": {"this_property": ["HSE06 single point with band energies (20 atoms, 12 k-points, bands at 7 k-points): 25 s on 32 vCPUs (Intel Xeon).", "r²SCAN+rVV10 single point with independent-particle optics (20 atoms, 36 k-points, 18-point k-mesh for the optics, 192 bands, k·p interpolation between the k-points): 76 s on 16 vCPUs (Intel Xeon).", "r²SCAN+rVV10 single point with independent-particle optics (20 atoms, 36 k-points, 1 k-point for the optics, 51 empty bands): 21 s on 16 vCPUs (Intel Xeon).", "Together these used 39 vCPU-minutes."]}}